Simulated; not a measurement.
{"formula": "SrNi3(CO3)4", "space_group": "R32", "property": "orbital make-up of the electronic states", "method": {"name": "r²SCAN+U (U = 2.4 eV on Ni), with Löwdin's projections of the states", "program": "our DFT code", "known_error": "In our tests on eleven compounds of Cr to Ni, VASP's U, which acts on other orbitals than our DFT code's, gave the d states 1 to 9 points more of the valence edge, in one made the lowest empty state another band's, and moved the d states' centre up by up to 0.4 eV and the anion's p down by up to 0.6 in the five where those were compared, while another choice of orbitals often changes a share by 10 to 60% of itself."}, "notes": ["Our DFT code projects the states on free atoms' orbitals, made orthogonal by Löwdin's method, and our own script averages over energy, so counts and shares are approximate.", "A shell's centre is the mean energy of the middle 80% of its filled states, over all its element's atoms, and its marks are the means around their 10% and 90% points. Its count includes its share of the bonds, so a formally empty shell has one too.", "What a shell has below the lowest energy that is counted, as in the 2s bands of N, O and F, is left out, so its count can be short.", "Energies are from the valence-band top, and states are counted down to −12 eV. A shell may have gaps between its marks, so its centre is a mean and needn't be a level. Weight in a distant band can pull a mark far out, and the centre too.", "The U lowers the filled states of the shell that it acts on and raises the empty ones, so these figures depend on its size.", "The shares of the highest filled and the lowest empty state are means over any states that are degenerate with them. Those within 0.3 eV can differ, since a flatter band nearby can outweigh that state.", "The rest of the states lies in shells that aren't named, such as most elements' outer s, or in no orbital, as between the atoms. Most metals' empty p shells aren't projected on, so their neighbours' counts and shares take in part of that weight.", "The empty d shell of Sr is projected on for the shares, and not for the counts.", "The d shell of Sr is wide enough to take in part of the neighbours' states, so its weight in the filled states can be too high.", "The remaining notes are on the crystal's structure and ground state.", "In our tests on oxides of divalent Mn or Ni, the gap in r²SCAN with a U was mostly too narrow, by up to 1.8 eV.", "r²SCAN+U can choose the wrong magnetic order, or give one to a crystal that really has none."], "caution": "The crystal's structure or ground state is in some doubt; see the notes after the results.", "values": {"filled_shells": {"Ni 3d": {"electrons_per_atom": 8.2, "centre_eV": -2.71, "lower_mark_eV": -5.2, "upper_mark_eV": -1.1}, "C 2p": {"electrons_per_atom": 1.4, "centre_eV": -6.64, "lower_mark_eV": -7.6, "upper_mark_eV": -4.6}, "O 2p": {"electrons_per_atom": 4.9, "centre_eV": -3.79, "lower_mark_eV": -8.1, "upper_mark_eV": -0.9}}, "shares_within_0.3_eV_of_the_valence_band_top_percent": {"O 2p": 84, "Ni 3d": 14, "the rest": 2}, "shares_within_0.3_eV_of_the_conduction_band_bottom_percent": {"Ni 3d": 81, "O 2p": 10, "C 2p": 6, "the rest": 4}, "shares_of_the_highest_filled_state_percent": {"O 2p": 86, "Ni 3d": 13, "the rest": 1}, "shares_of_the_lowest_empty_state_percent": {"Ni 3d": 70, "O 2p": 15, "C 2p": 13, "the rest": 2}, "other_spins_edge_below_the_valence_band_top_eV": 0.21, "other_spins_edge_above_the_conduction_band_bottom_eV": 0.15, "top_and_bottom_have_opposite_spins": true}, "structure": {"cell": {"a": 9.537, "c": 7.835}, "sites": [["Sr", "3a", 0, 0, 0], ["Ni", "9d", 0.5462, 0, 0], ["C", "3b", 0, 0, 0.5], ["C", "9e", 0.4515, 0, 0.5], ["O", "9e", 0.588, 0, 0.5], ["O", "9e", 0.8648, 0, 0.5], ["O", "18f", 0.0123, 0.2118, 0.1899]], "relaxed_in": "r²SCAN+U (U = 2.4 eV on Ni)", "starting_structure": "a calculated one from the Alexandria database"}, "ground_state": {"method": "r²SCAN+U", "program": "our DFT code", "energy_above_hull_meV_per_atom": 37, "magnetic_order": "ferrimagnetic", "kind_of_order_is_decided_in_this_method": false}, "notes_on_the_results": {"notes": ["The remaining notes are on the crystal's structure and ground state.", "The magnetic order is undecided, since the lowest states are too close to rank with confidence.", "The gap depends on the order: in r²SCAN+U and on the same k-points, another state, with opposed spins and no net moment, has a gap that is 0.06 eV wider."]}, "run_times": {"this_property": ["Our DFT code, r²SCAN+U single point with density of states, 2 runs (20 atoms, 5×5×5 k-mesh, 10×10×10 k-mesh for the density of states, spin-polarised): 2.6 to 2.7 min each on 16 vCPUs (AMD EPYC).", "Of these, the runs added for the analysis of the shells (methods run: r²SCAN+U) used 42 vCPU-minutes.", "Of these, the runs added for the analysis of the band edges (methods run: r²SCAN+U) used 43 vCPU-minutes.", "A calculation may also rest on runs that weren't added for it."]}}